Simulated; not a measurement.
{"formula": "HgIrBr6", "space_group": "C2/m", "property": "orbital make-up of the electronic states", "method": {"name": "r²SCAN+rVV10, with Löwdin's projections of the states", "program": "our DFT code", "known_error": "In our tests on 61 crystals, our DFT code and VASP agreed within 0.05 eV on a centre and 1 point on a share nine times in ten, but another choice of orbitals often changes a share by 10 to 60% of itself, and typically moves a centre by 0.1 eV, or by 0.3 for an early metal's d and 0.7 for a metal's p."}, "notes": ["Our DFT code projects the states on free atoms' orbitals, made orthogonal by Löwdin's method, and our own script averages over energy, so counts and shares are approximate.", "A shell's centre is the mean energy of the middle 80% of its filled states, over all its element's atoms, and its marks are the means around their 10% and 90% points. Its count includes its share of the bonds, so a formally empty shell has one too.", "Energies are from the Fermi level, and states are counted down to −12 eV, or −17 for Hg 5d and Br 4p. A shell may have gaps between its marks, so its centre is a mean and needn't be a level. Weight in a distant band can pull a mark far out, and the centre too.", "Densities of states are of both spins, and are converged to about 5%, except beside narrow peaks and in dips. Those at the Fermi level are averaged over about 0.1 eV, so beside a steep edge they take in its tail.", "The rest of the states lies in shells that aren't named, such as most elements' outer s, or in no orbital, as between the atoms. Most metals' empty p shells aren't projected on, so their neighbours' counts and shares take in part of that weight.", "These states are calculated without spin–orbit coupling, which would split Br 4p, Hg 5d and Ir 5d.", "The remaining notes are on the crystal's structure and ground state.", "The ground state's two gaps alone don't show whether spin–orbit coupling has inverted the bands.", "Without a U, r²SCAN+rVV10 can turn an insulating oxide or halide with moments into a metal.", "The magnetic orders were compared without spin–orbit coupling, which is strong on Ir, and can change which is lowest.", "r²SCAN+rVV10 can give a metal moments that are too large, or that the real one lacks, and can choose the wrong order."], "caution": "The crystal's structure or ground state is in some doubt; see the notes after the results.", "structure": {"cell": {"a": 6.858, "b": 10.829, "c": 6.601, "beta": 110.96}, "sites": [["Hg", "2a", 0, 0, 0], ["Ir", "2d", 0, 0.5, 0.5], ["Br", "4i", 0.2851, 0, 0.7263], ["Br", "8j", 0.2249, 0.3374, 0.7342]], "relaxed_in": "r²SCAN+rVV10", "starting_structure": "a calculated one from the Alexandria database"}, "values": {"filled_shells": {"Hg 5d": {"electrons_per_atom": 10.0, "centre_eV": -6.32, "lower_mark_eV": -6.7, "upper_mark_eV": -5.0}, "Ir 5d": {"electrons_per_atom": 7.4, "centre_eV": -2.98, "lower_mark_eV": -4.9, "upper_mark_eV": -0.4}, "Br 4p": {"electrons_per_atom": 5.3, "centre_eV": -2.44, "lower_mark_eV": -5.0, "upper_mark_eV": -0.7}}, "states_at_the_fermi_level_per_eV_per_atom": 0.33, "mean_states_per_eV_per_atom_in_ranges_from_the_fermi_level": {"−1.5 to 0 eV": 1.14, "−0.3 to 0 eV": 0.61, "0 to 0.3 eV": 0.42, "0 to 1.5 eV": 0.084}, "shares_at_the_fermi_level_percent": {"Br 4p": 57, "Ir 5d": 42, "the rest": 1}, "states_at_the_fermi_level_per_eV_per_atom_of_its_element": {"Hg 5d": 0.01, "Ir 5d": 1.11, "Br 4p": 0.25}}, "ground_state": {"method": "r²SCAN+rVV10", "program": "our DFT code", "energy_above_hull_meV_per_atom": 55, "magnetic_order": "antiferromagnetic"}, "notes_on_the_results": {"notes": ["Within 1.5 eV of the Fermi level the density of states, per eV and atom and averaged over about 0.1 eV, is highest (1.88) at −0.85 eV. It stays above half of that from −1.93 to −0.53 eV, which reaches beyond those 1.5 eV. Within 1.5 eV of the Fermi level it is lowest (0.000) at +1.00 eV.", "The remaining notes are on the crystal's structure and ground state.", "In its magnetic order, a distortion strains the crystal by up to 0.2% and shifts atoms by up to 0.03 Å, which is averaged out in the structure that is given."]}, "run_times": {"this_property": ["Our DFT code, r²SCAN+rVV10 single point with density of states (16 atoms, 144 k-points, 726-point k-mesh for the density of states, spin-polarised): 3.4 min on 16 vCPUs (Intel Xeon)."]}}